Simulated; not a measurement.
{"formula": "Pd0.25Ir0.75F4", "space_group": "Fdd2", "property": "random alloy", "of": {"alloy": "Pd1-xIrxF4", "x": 0.75}, "method": {"name": "r²SCAN on a special quasirandom cell of 80 atoms, at 0 K and without the entropy of mixing", "program": "The DFT code, and icet 4.0 for the arrangement", "known_error": "We have no test on such alloys, and in our tests on eight alloys of two metals, the mixing energy missed the measured or fitted one by 17 meV per atom on average, and by 48 in Cu–Au."}, "notes": ["In our tests two codes' mixing energies differed by up to 1.3 meV per atom, which here would be 0.03 eV in the interaction parameter.", "In our tests on metals, r²SCAN made strong magnets' moments 14% too large on average, and gave moments to many that have no magnetic order, which can also shift a mixing energy.", "Without a U, r²SCAN's gap in a compound with moments on an open d shell can be several times too narrow, or missing.", "Spin–orbit coupling is left out, though it is strong on Ir, and can change or remove the moments, and with them the order and any gap.", "The cell holds only 4 Pd atoms, so it is a rough stand-in for a random alloy.", "The distances are means over each shared site's 6 nearest atoms.", "The formation energy is relative to fcc Ir, fcc Pd (ferromagnetic in r²SCAN, unlike the real metal; the moments lower that metal by about 10 meV per Pd atom) and F₂ molecules."], "structure": {"cell": {"a": 9.243, "b": 9.677, "c": 5.707}, "sites": [[{"Pd": 0.25, "Ir": 0.75}, "8a", 0, 0, 0], ["F", "16b", 0.1213, 0.0823, 0.7814], ["F", "16b", 0.122, 0.0835, 0.2556]], "relaxed_in": "r²SCAN", "starting_structure": "one between the relaxed PdF4 and IrF4, both begun in the structure of PdF4, which is a measured one from the Crystallography Open Database"}, "values": {"mixing_energy_meV_per_atom": -9.5, "interaction_parameter_eV_per_shared_site": -0.254, "formation_energy_eV_per_atom": -1.536, "net_spin_moment_μB_per_atom": 0.15, "mean_sizes_of_spin_moments_in_atomic_spheres_μB": {"Ir": 0.49, "Pd": 0.2, "F": 0.06}, "density_g_per_cm3": 6.42, "volume_Å3_per_atom": 12.76, "volume_above_vegards_law_percent": 0.3, "mean_nearest_neighbour_distances_Å": {"Pd–F": 1.98, "Ir–F": 1.95}}, "ground_state": {"method": "r²SCAN", "program": "dft", "energy_above_hull_meV_per_atom": 66}, "notes_on_the_results": {"notes": ["The cell has no gap in r²SCAN, so HSE06 wasn't run.", "Among measured and predicted phases the hull is of IrF6 (Pnma), PdIrF6 (R-3) and IrF3 (R-3c), and lies 76 meV per atom below the end members in this structure, from which the mixing energy is taken.", "The mixing energy takes the end members on the cell's own k-points, and would be −9.5 meV per atom with them on their usual meshes. In our tests on small cells of metals, the k-points left errors of up to 4 meV per atom in the mixing energy.", "The cell's spins were started in the ferromagnetic order that was found for IrF4. No other start was tried, so a lower state may exist, and a real alloy's spins may be disordered. The mixing energy is taken from each end member's own lowest state, which for PdF4 has no moments.", "Of its spins, 2 of the 2 on Pd ended against the net moment, and none had turned over.", "The structure is the supercell's average, in PdF4's symmetry, and the atoms lie up to 0.14 Å from its sites. A learned potential took the relaxation's first steps, and DFT finished it."]}, "run_times": {"this_property": ["r²SCAN single point, 2 runs (10 atoms): 8 s (7×7×7 k-mesh) and 19 s (72 k-points, spin-polarised) on 4 vCPUs (AMD EPYC).", "r²SCAN relaxation (10 atoms, 72 k-points, 9 steps): 23 s on 4 vCPUs (AMD EPYC).", "r²SCAN single point with band energies, 2 runs (10 atoms, 72 k-points): 5 s (bands at 23 k-points) and 9 s (bands at 96 k-points) on 4 vCPUs (AMD EPYC).", "The learned potential PET-MAD, first guess at the structure, which DFT may not use (10 atoms): 15 s on 4 vCPUs (AMD EPYC).", "r²SCAN single point, 13 runs: from 9 s (10 atoms, 105 k-points, light settings) to 77 s (10 atoms, 360 k-points, spin-polarised) on 4 vCPUs (Intel Xeon), summing to 7.5 min.", "r²SCAN single point, 9 runs: from 20 s (20 atoms, 64 k-points, spin-polarised, light settings) to 20 min (80 atoms, 120 k-points, spin-polarised) on 16 vCPUs, summing to 35 min.", "r²SCAN relaxation, 2 runs (spin-polarised, 6 steps): 19 s (10 atoms, 189 k-points) and 10 min (80 atoms, 3×3×3 k-mesh) on 16 vCPUs (Intel Xeon).", "r²SCAN single point with band energies, 5 runs (spin-polarised): from 13 s (10 atoms, 384 k-points, bands at 25 k-points) to 32 min (80 atoms, 120 k-points, bands at 147 k-points) on 16 vCPUs (Intel Xeon), summing to 60 min.", "The learned potential PET-OMat, relaxations of the shaken end members, with the choice of their supercell (80 atoms): 33 s on 4 vCPUs (Intel Xeon).", "icet and the learned potential PET-OMat, search for a special quasirandom structure, and its relaxation to start DFT from (80 atoms): 52 s on 4 vCPUs (Intel Xeon).", "r²SCAN relaxation, unconverged (80 atoms, 3×3×3 k-mesh, spin-polarised, 6 steps): 9.0 min on 16 vCPUs (Intel Xeon).", "Together these used 31 vCPU-hours.", "Its runs, timed or not, include those on its pure end members."]}}